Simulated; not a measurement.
{"formula": "Sb2Se3", "space_group": "Pnma", "property": "a dopant's or impurity's charge states, levels and formation energy", "of": {"defect": "Ge on Se's site", "site": ["Se", "4c", 0.3721, 0.25, 0.5542]}, "series": ["Guests on Se's site in Sb2Se3 (Pnma)", "Ge on Se's site in different crystals"], "results": {"r²SCAN+rVV10": {"method": {"name": "r²SCAN+rVV10 supercell at one k-point, searched from several starting structures in PBEsol, corrected for its size, and set against HSE06's band edges, with the energies of the states that are stable or nearly so from a larger supercell of 120 atoms at four k-points", "program": "VASP 6.6.1 for the supercells and the alignment of the band edges, and our DFT code for the host's permittivities, gap in HSE06 and competing phases, with our own scripts for the search, the relaxations and the size correction", "known_error": "As it's run here, against 16 measured levels of s and p elements on a site (12 in Si or Ge), this method was 0.09 eV off on average, or 7% of the gap (34% at worst), where guessing mid-gap is 31% off. That passed our mark. It gave no value for 2 more. The tests of the method as it's run here weren't blind: the calculation, and our rules for which values count, were refined after results on those cases had been seen, though nothing was fitted to them. Formation energies were checked only for 8 interstitial 3d metals in Si, and were 0.43 eV (16%) from measured ones on average, and mostly too low.", "formation_energies": "They are VASP's, all shifted by under 0.01 eV, which is our DFT code's difference from it on single points at a charge of 0, each with its own elements. That is because VASP's PAW files here are lighter."}, "values": {"host_band_gap_in_HSE06_eV": 1.41, "stable_charges": [4, 2, 0, -2], "further_charges_may_be_stable": true, "transition_levels": [{"charges": "+4/+2", "above_valence_band_eV": 0.49, "below_conduction_band_eV": 0.92}, {"charges": "+2/0", "above_valence_band_eV": 0.59, "below_conduction_band_eV": 0.82}, {"charges": "0/-2", "above_valence_band_eV": 0.98}], "formation_energy_with_fermi_level_at_valence_band_top_eV": {"+4": -1.05, "+3": -0.29, "+2": -0.07, "+1": 0.83, "0": 1.11, "-1": 2.26, "-2": 3.09}, "formation_energy_with_fermi_level_in_mid_gap_eV": 1.11, "growth_for_these_energies": {"favours_the_defect": "most", "chemical_potentials_from_elements_at_0_K_eV": {"Ge": 0.0, "Se": -0.48}, "in_equilibrium_with": ["elemental Sb", "solid GeSe from Alexandria"]}, "capture_of_a_carrier": {"check_of_the_relaxation_energy": {"method": "r²SCAN+rVV10 in VASP, on its own structures, corrected for each cell's size", "in_the_first_supercell_at_one_k_point_eV": 0.41, "note": "If the defect's level is nearly degenerate, those four can hide a real Jahn–Teller distortion, and that cell's value may itself be too low."}, "charge_before": 3, "captures": "hole", "zero_phonon_line_eV": 0.75, "relaxation_energy_eV": 0.41, "mean_phonon_energy_meV": 14, "huang_rhys_factor": 29.3, "classical_barrier_to_nonradiative_capture_eV": 0.07, "emission_peak_if_radiative_eV": null, "emission_width_at_300_K_eV": null}}, "bader_charges": {"method": "Bader's partition of r²SCAN+rVV10's density in our DFT code, on VASP's structures and spins, in units of e. They are usually much smaller than formal charges.", "by_the_cell's_charge": {"+4": {"guest": 0.65, "atom_that_it_replaces": -0.68, "nearest_neighbours": [{"element": "Se", "count": 3, "mean_charge": -0.64, "in_the_perfect_crystal": -0.66}]}, "+2": {"guest": 0.39, "atom_that_it_replaces": -0.68, "nearest_neighbours": [{"element": "Sb", "count": 2, "mean_charge": 0.8, "in_the_perfect_crystal": 1.01}, {"element": "Se", "count": 2, "mean_charge": -0.62, "in_the_perfect_crystal": -0.64}]}, "0": {"guest": 0.1, "atom_that_it_replaces": -0.68, "nearest_neighbours": [{"element": "Sb", "count": 2, "mean_charge": 0.65, "in_the_perfect_crystal": 1.01}, {"element": "Se", "count": 1, "mean_charge": -0.67, "in_the_perfect_crystal": -0.64}]}, "−2": {"guest": -0.27, "atom_that_it_replaces": -0.68, "nearest_neighbours": [{"element": "Sb", "count": 4, "mean_charge": 0.75, "in_the_perfect_crystal": 1.01}]}}}, "second_code": {"method": "Our DFT code repeated the stable states in r²SCAN+rVV10 as single points on VASP's structures and spins, with its own PAW files and its own energies of the elements. It then searched each for a lower electronic state, with the spin free and the atoms held. The structures, the band edges, any change in a larger supercell and any hydrogen-like estimate are taken from the first calculation, so those aren't checked.", "levels_above_valence_band": {"(+4/+2)": {"VASP_eV": 0.49, "dft_eV": 0.5, "difference_as_percent_of_the_gap": 0.6}, "(+2/0)": {"VASP_eV": 0.59, "dft_eV": 0.6, "difference_as_percent_of_the_gap": 0.6}, "(0/−2)": {"VASP_eV": 0.98, "dft_eV": 1.0, "difference_as_percent_of_the_gap": 0.8}}, "formation_energy_from_the_elements_in_mid_gap": {"VASP_eV": 1.59, "dft_eV": 1.59, "difference_as_percent": 0.1}, "search_by_charge": {"+4": "It found no state more than 0.05 eV lower.", "+2": "It found no state more than 0.05 eV lower.", "0": "It found no state more than 0.05 eV lower.", "−2": "It found no state more than 0.05 eV lower."}}, "g0w0": {"method": "Our DFT code ran G₀W₀ from r²SCAN, without spin–orbit coupling, on the host's own cell, with a k-mesh of 4×2×2, and on the defect's closed shells, with the supercell's 60 sites and one k-point. A closed shell's quasiparticle gives the level with the atoms held, and our own code corrects that for the cell's size, taking its charge as a point. VASP's energy of the relaxation that follows is added where an electron leaves, and subtracted where one arrives. A level that takes several electrons at once is the mean of its steps. These levels weren't converged in the cell's size or checked against measurements, and a d or f level can depend strongly on the functional from which G₀W₀ starts.", "host's_gap_eV": 1.41, "levels": {"(+4/+2)": {"r²SCAN+rVV10's_level_as_percent_of_HSE06's_gap": 35, "no_value_in_G₀W₀": "Some of the charge went to a band."}}}}, "HSE06": {"method": {"name": "HSE06 supercell at one k-point, with the atoms relaxed from where r²SCAN+rVV10 left them after a search in PBEsol, and corrected for its size, with r²SCAN+rVV10's changes of energy in a larger supercell of 120 atoms at four k-points", "program": "Our DFT code, after the semilocal runs in VASP 6.6.1, with our own scripts for the search, the relaxations and the size correction", "known_error": "As it's run here, against 18 measured levels of s and p elements on a site (13 in Si or Ge), this method was 0.08 eV off on average, or 9% of the gap (36% at worst), and mostly too high, where guessing mid-gap is 32% off. That passed our mark. The tests of the method as it's run here weren't blind: the calculation, and our rules for which values count, were refined after results on those cases had been seen, though nothing was fitted to them."}, "values": {"host_band_gap_eV": 1.44, "stable_charges": [4, 2, 0, -2], "further_charges_may_be_stable": true, "transition_levels": [{"charges": "+4/+2", "above_valence_band_eV": 0.54, "below_conduction_band_eV": 0.9}, {"charges": "+2/0", "above_valence_band_eV": 0.66, "below_conduction_band_eV": 0.78}, {"charges": "0/-2", "above_valence_band_eV": 1.04, "below_conduction_band_eV": 0.4}]}}, "DD-RSH-CAM": {"method": {"name": "DD-RSH-CAM supercell at one k-point, with the atoms relaxed from where r²SCAN+rVV10 left them after a search in PBEsol, and corrected for its size, with r²SCAN+rVV10's changes of energy in a larger supercell of 120 atoms at four k-points", "program": "Our DFT code, after the semilocal runs in VASP 6.6.1, with our own scripts for the search, the relaxations and the size correction", "known_error": "As it's run here, against 16 measured levels of s and p elements on a site (13 in Si or Ge), this method was 0.10 eV off on average, or 10% of the gap (42% at worst), and mostly too high, where guessing mid-gap is 31% off. That passed our mark. It gave no value for 2 more. The tests of the method as it's run here weren't blind: the calculation, and our rules for which values count, were refined after results on those cases had been seen, though nothing was fitted to them."}, "values": {"host_band_gap_eV": 1.37, "stable_charges": [4, 2, 0, -2], "further_charges_may_be_stable": true, "transition_levels": [{"charges": "+4/+2", "above_valence_band_eV": 0.5, "below_conduction_band_eV": 0.88}, {"charges": "+2/0", "above_valence_band_eV": 0.62, "below_conduction_band_eV": 0.75}, {"charges": "0/-2", "above_valence_band_eV": 1.0}]}}}, "formation_energy_from_the_elements_in_mid_gap": {"about": "The guest comes from its element at 0 K, and any atom that it replaces returns to its own, so no compound limits their chemical potentials. The Fermi level is in the middle of HSE06's gap, and each method has its own lowest charge there. The elements have r²SCAN's structures and magnetic orders in each method, but for weak moments and moves worth under 0.05 eV, and any change that r²SCAN found in a larger supercell is added in each. Unless it's noted otherwise, the r²SCAN and rev-vdW-DF2 values are VASP's, shifted by our DFT code's difference from it on single points in r²SCAN. The HSE06 value comes from the same code and supercells as its levels, with no dispersion forces. The rev-vdW-DF2 value comes from single points in VASP on r²SCAN's structures and spins, at each charge within 0.5 eV of the lowest in r²SCAN. HSE06's and rev-vdW-DF2's formation energies haven't been checked against measurements.", "r²SCAN+rVV10": {"program": "VASP, shifted towards our DFT code", "charge": 0, "energy_eV": 1.59}, "HSE06": {"program": "our DFT code", "charge": 0, "energy_eV": 1.52, "by_charge_with_fermi_level_at_valence_band_top_eV": {"+4": -0.88, "+2": 0.2, "0": 1.52, "−2": 3.6}}, "rev-vdW-DF2": {"program": "VASP, shifted towards our DFT code", "charge": 0, "energy_eV": 1.37}, "agreement": {"on_the_sign": "they agree", "spread_eV": 0.22, "spread_as_percent_of_the_mean_size": 15}}, "explaining_quantities": {"about": "These are for the first supercell, and the charges that came out stable, except those whose energy is only an estimate. Each functional relaxes from the last one's structure, and stops once it's predicted to gain under 8 meV more (16 in r²SCAN, after its first step), so distances may be a few hundredths of an Å off its own minimum, or still the last one's. One k-point can split bonds that should be equal, by as much as 6% for a soft centre in a narrow gap, and so a splitting of that size doesn't show a real distortion. A guest's move off its site may be false too. Orbitals are Kohn–Sham ones at the supercell's one k-point, which misses the band edges, and count from that functional's own valence-band top with no correction for the cell's charge, so they aren't transition levels. The nearest atoms needn't all be bonded.", "host_band_edges_on_r²SCAN+rVV10's_structure_with_the_mean_potentials_aligned": {"r²SCAN+rVV10": {"valence_band_top_eV": 0.0, "conduction_band_bottom_eV": 1.09}, "HSE06": {"valence_band_top_eV": -0.21, "conduction_band_bottom_eV": 1.21}}, "host_static_permittivity_in_r²SCAN_principal_values": [12.8, 101.4, 108.6], "r²SCAN+rVV10": {"moments_and_shares": "within VASP's atomic spheres", "nearest_atoms_of_the_replaced_atom_Å": {"Sb": [2.68, 2.69, 3.23]}, "by_charge": {"+4": {"nearest_atoms_Å": {"Se": [2.51, 2.57, 2.58]}, "guest_off_its_site_Å": 1.78, "the_cell's_moment_μB": 0, "highest_filled_orbital": {"eV": -0.03, "percent_on_the_guest": 0}, "lowest_empty_orbital": {"eV": 0.84, "percent_on_the_guest": 11}}, "+2": {"nearest_atoms_Å": {"Se": [2.45, 2.48], "Sb": [2.64, 2.73]}, "guest_off_its_site_Å": 0.63, "largest_move_of_a_host_atom_Å": 1.56, "the_cell's_moment_μB": 0, "highest_filled_orbital": {"eV": -0.04, "percent_on_the_guest": 6}, "lowest_empty_orbital": {"eV": 1.27, "percent_on_the_guest": 4}}, "0": {"nearest_atoms_Å": {"Se": [2.58], "Sb": [2.67, 2.82, 3.15]}, "guest_off_its_site_Å": 0.76, "largest_move_of_a_host_atom_Å": 0.48, "the_cell's_moment_μB": 0, "highest_filled_orbital": {"eV": 0.17, "percent_on_the_guest": 17}, "lowest_empty_orbital": {"eV": 1.32, "percent_on_the_guest": 2}}, "-2": {"nearest_atoms_Å": {"Sb": [2.71, 2.72, 2.78, 3.21, 3.31], "Se": [3.36]}, "guest_off_its_site_Å": 0.23, "largest_move_of_a_host_atom_Å": 0.46, "the_cell's_moment_μB": 0, "highest_filled_orbital": {"eV": 0.35, "percent_on_the_guest": 20}, "lowest_empty_orbital": {"eV": 1.31, "percent_on_the_guest": 0}}}}, "HSE06": {"moments_and_shares": "Hirshfeld's and Voronoi's, in our DFT code", "nearest_atoms_of_the_replaced_atom_Å": {"Sb": [2.66, 2.67, 3.27]}, "by_charge": {"+4": {"nearest_atoms_Å": {"Se": [2.49, 2.57, 2.58]}, "guest_off_its_site_Å": 1.78, "largest_move_of_a_host_atom_Å": 0.34, "the_cell's_moment_μB": 0, "highest_filled_orbital": {"eV": -0.01, "percent_on_the_guest": 0}, "lowest_empty_orbital": {"eV": 1.33, "percent_on_the_guest": 10}}, "+2": {"nearest_atoms_Å": {"Se": [2.41, 2.46], "Sb": [2.64, 2.73]}, "guest_off_its_site_Å": 0.58, "largest_move_of_a_host_atom_Å": 1.56, "the_cell's_moment_μB": 0, "highest_filled_orbital": {"eV": -0.02, "percent_on_the_guest": 6}, "lowest_empty_orbital": {"eV": 1.71, "percent_on_the_guest": 2}}, "0": {"nearest_atoms_Å": {"Se": [2.57], "Sb": [2.67, 2.82, 3.19]}, "guest_off_its_site_Å": 0.72, "largest_move_of_a_host_atom_Å": 0.51, "the_cell's_moment_μB": 0, "highest_filled_orbital": {"eV": 0.23, "percent_on_the_guest": 19}, "lowest_empty_orbital": {"eV": 1.79, "percent_on_the_guest": 4}}, "-2": {"nearest_atoms_Å": {"Sb": [2.71, 2.72, 2.74, 3.23, 3.34], "Se": [3.35]}, "guest_off_its_site_Å": 0.23, "largest_move_of_a_host_atom_Å": 0.58, "the_cell's_moment_μB": 0, "highest_filled_orbital": {"eV": 0.34, "percent_on_the_guest": 19}, "lowest_empty_orbital": {"eV": 1.78, "percent_on_the_guest": 1}}}}, "DD-RSH-CAM": {"moments_and_shares": "Hirshfeld's and Voronoi's, in our DFT code", "nearest_atoms_of_the_replaced_atom_Å": {"Sb": [2.67, 2.67, 3.26]}, "by_charge": {"+4": {"nearest_atoms_Å": {"Se": [2.5, 2.57, 2.58]}, "guest_off_its_site_Å": 1.79, "largest_move_of_a_host_atom_Å": 0.32, "the_cell's_moment_μB": 0, "highest_filled_orbital": {"eV": -0.03, "percent_on_the_guest": 0}, "lowest_empty_orbital": {"eV": 1.23, "percent_on_the_guest": 10}}, "+2": {"nearest_atoms_Å": {"Se": [2.42, 2.47], "Sb": [2.65, 2.74]}, "guest_off_its_site_Å": 0.6, "largest_move_of_a_host_atom_Å": 1.56, "the_cell's_moment_μB": 0, "highest_filled_orbital": {"eV": -0.03, "percent_on_the_guest": 7}, "lowest_empty_orbital": {"eV": 1.62, "percent_on_the_guest": 2}}, "0": {"nearest_atoms_Å": {"Se": [2.58], "Sb": [2.69, 2.83, 3.18]}, "guest_off_its_site_Å": 0.73, "largest_move_of_a_host_atom_Å": 0.5, "the_cell's_moment_μB": 0, "highest_filled_orbital": {"eV": 0.21, "percent_on_the_guest": 18}, "lowest_empty_orbital": {"eV": 1.69, "percent_on_the_guest": 3}}, "-2": {"nearest_atoms_Å": {"Sb": [2.72, 2.73, 2.77, 3.22, 3.33], "Se": [3.35]}, "guest_off_its_site_Å": 0.24, "largest_move_of_a_host_atom_Å": 0.53, "the_cell's_moment_μB": 0, "highest_filled_orbital": {"eV": 0.36, "percent_on_the_guest": 21}, "lowest_empty_orbital": {"eV": 1.68, "percent_on_the_guest": 0}}}}}, "structure": {"host": {"relaxed_in": "r²SCAN+rVV10", "relaxed_by": "our DFT code", "cell": {"a": 12.011, "b": 3.989, "c": 11.609}, "sites": [["Sb", "4c", 0.0304, 0.25, 0.171], ["Sb", "4c", 0.3552, 0.25, 0.9615], ["Se", "4c", 0.0531, 0.25, 0.6286], ["Se", "4c", 0.2104, 0.25, 0.3061], ["Se", "4c", 0.3721, 0.25, 0.5542]], "starting_structure": "a measured one from the Crystallography Open Database"}, "defect_in_r²SCAN+rVV10": {"supercell_vectors_Å": [[0.0, 0.0, -11.609], [0.0, -11.966, 0.0], [-12.011, 0.0, 0.0]], "the_16_nearest_atoms_from_the_guest_by_charge_Å": {"+4": [["Se", -2.5, 0.02, 0.05], ["Se", 0.32, 1.87, 1.73], ["Se", 0.3, -1.88, 1.73], ["Sb", -1.3, -2.05, -2.27], ["Sb", -1.32, 2.06, -2.26], ["Sb", 2.68, 2.14, 0.51], ["Sb", 2.65, -2.17, 0.51], ["Se", -0.47, 0.01, -3.97], ["Sb", 1.25, 0.0, 3.86], ["Se", 1.49, 3.93, -1.09], ["Se", 1.48, -3.98, -1.08], ["Se", 3.59, -0.01, 2.65], ["Sb", -3.45, -1.96, 2.14], ["Sb", -3.45, 2.06, 2.15], ["Se", -2.43, -3.95, -0.22], ["Se", -2.43, 3.99, -0.22]], "+2": [["Se", -1.01, 0.17, -2.23], ["Se", -1.2, -1.12, 1.86], ["Sb", 1.71, -1.99, 0.28], ["Sb", 1.19, 2.33, 0.79], ["Se", -1.04, 2.46, 2.36], ["Sb", -2.81, -1.92, -1.39], ["Se", 2.16, 0.36, 3.06], ["Se", -0.01, -3.76, -0.59], ["Sb", -2.77, 2.4, -1.36], ["Sb", -0.29, 0.37, 3.94], ["Se", -3.95, 0.26, 0.4], ["Sb", 1.82, 0.39, -3.53], ["Se", 3.07, -1.65, -1.97], ["Se", 2.89, 2.29, -1.8], ["Se", -0.08, 4.28, -0.57], ["Sb", 1.87, -3.69, -3.31]], "0": [["Se", -0.53, -1.28, 2.17], ["Sb", 1.89, -1.82, 0.49], ["Sb", 1.61, 2.15, 0.87], ["Sb", -2.24, -1.62, -1.52], ["Se", -3.37, 0.36, 0.34], ["Se", -0.51, 2.39, 2.51], ["Sb", -2.25, 2.32, -1.52], ["Se", -1.43, 0.33, -3.31], ["Se", 0.46, -3.82, -0.48], ["Sb", 2.36, 0.35, -3.32], ["Sb", 0.28, 0.34, 4.17], ["Se", 2.72, 0.37, 3.26], ["Se", 0.45, 4.22, -0.45], ["Se", 3.53, -1.66, -1.75], ["Se", 3.42, 2.29, -1.7], ["Se", -3.34, -3.64, 0.42]], "-2": [["Sb", 1.26, -1.97, 1.37], ["Sb", 1.28, 1.93, 1.41], ["Sb", 1.8, 0.05, -2.12], ["Sb", -2.44, 1.87, -0.91], ["Sb", -2.49, -1.96, -0.94], ["Se", -1.87, -0.02, -2.8], ["Se", -3.59, -0.01, 0.92], ["Se", -0.83, -1.99, 3.1], ["Se", -0.82, 1.99, 3.12], ["Se", 3.23, -1.94, -1.07], ["Se", 3.25, 2.04, -1.05], ["Se", 0.14, 3.99, 0.14], ["Se", 0.13, -4.05, 0.13], ["Se", 2.38, 0.01, 3.88], ["Sb", 0.0, -0.03, 4.89], ["Se", -1.75, 3.97, -2.77]]}}}, "notes": {"on all the methods": ["Charges from +4 to −2 were calculated, in a supercell of 60 atoms whose images lie 11.6 Å apart. There, at one mean-value k-point, away from Γ, VASP relaxed 218 defect structures with PBEsol, and then, with r²SCAN+rVV10, the best at each charge that the defect held. A relaxation stops, often at its first step in the second functional, once it is predicted to gain under 4 meV more in the first or 8 meV in the second (16 after its first step), and that gain is counted. One that runs out of steps may have up to 50 meV left. The size correction (after Kumagai and Oba) uses a static permittivity of 13 to 109 by axis. Of the structures in PBEsol, 68 began from random distortions on the reported site, at charges of +4, +3, +2, +1, 0, −1 and −2, and one of these came to no usable end. Where PBEsol left other forms near the best there, the lowest few were relaxed in r²SCAN+rVV10 too. Last, 13 in PBEsol began from the best structure of a nearby charge. That stage, with its finds carried to nearby charges, lowered the first supercell's own state by 0.16 eV at +4 and 0.09 eV at +3. Since the first supercell's size can decide between close structures, four more of them, at charges of +4 and +2, were relaxed in r²SCAN+rVV10 in a larger one too. So were two that came of relaxing a winner's structure at a nearby charge in the first supercell, at charges of +3 and 0. For the charge +2 such a structure lies 0.18 eV (13% of HSE06's gap) below the earlier choice there, and about level with it in the first supercell. It takes that one's place in both cells. A structure that was replaced didn't go on to the hybrids, in which it could be the lower. Each of three sites of Se had its own search through the charges. The numbers here are for the site Se3, on which the defect costs least in r²SCAN+rVV10, to within 0.05 eV, at a charge of 0.", "The levels on the other sites are only for information, and are from r²SCAN+rVV10's energies in the first supercell, counted from HSE06's valence-band top. On Se1 it costs 0.16 eV less in mid-gap, and has (+4/−2) at 0.80 eV. On Se2 it costs 0.05 eV less in mid-gap, and has (+4/−2) at 0.80 eV.", "No charge more positive than +4 was calculated, though it may reach one, so a level may be missing, and the formation energy too high.", "Only the nearest neighbours are listed, so longer bonds may be left out.", "An element's sites are numbered in the order in which the structure lists them.", "Every value leaves out spin–orbit coupling, which in r²SCAN+rVV10 narrows the host's gap by 0.09 eV (8%).", "The host was relaxed with its symmetry kept. On a coarser k-mesh that both codes took, VASP's gap with the supercell's PAW files differs from our DFT code's in HSE06 by −0.030 eV (−2.1%), and in DD-RSH-CAM by −0.054 eV (−4.0%). The conduction-band bottom is set by our DFT code's gap, so depths below it from VASP's cells would change by as much against VASP's own.", "DD-RSH-CAM's share of exact exchange comes from the electronic permittivity in r²SCAN, and wasn't made self-consistent. Fitted to the screening in the random-phase approximation on r²SCAN's bands, its inverse range is 1.19 Å⁻¹.", "The search can still miss a lower structure. In 91 settled defects of a random sample, twelve further random starting structures at each charge that they held lowered the least energy at some Fermi level by over 0.1 eV in 11, in r²SCAN's first supercell. The median of those falls was 0.4 eV (17% of the gap), and the largest 1.9 eV. Counting unstable charges too, 27 of 424 states fell by over 0.1 eV. This record's values include no such further random structures.", "At a charge of +4 and +3, the stage with random starts replaced the search's earlier state, for a gain of under 0.5 eV. That earlier state may not have gone on to any larger supercell or hybrid, where it could be the lower. ", "To scale any error here, 0.1 eV is 7.1% of this crystal's gap in HSE06. The tests and other runs of ours that the methods' notes cite mostly used earlier builds of the programs."], "on r²SCAN+rVV10": ["Aligned by the mean electrostatic potential, HSE06's valence-band top lies 0.21 eV below r²SCAN+rVV10's, and its conduction-band bottom 0.12 eV above r²SCAN+rVV10's, whose gap is 1.09 eV with the supercell's settings. Unless it is said below, a deep level stays put while those edges move, so its depth changes by that edge's shift.", "With r²SCAN+rVV10, VASP also relaxed the states that are stable or nearly so in a larger supercell, of 120 atoms whose images lie 16.7 Å apart, and corrected them likewise. That changed their energies by +0.23 eV at +4, +0.05 eV at +3, +0.01 eV at +2, −0.05 eV at +1, −0.07 eV at 0, 0.00 eV at −1 and +0.07 eV at −2. In that cell they and the perfect crystal were last relaxed with four k-points in place of one, which by itself changed their energies by up to 0.03 eV, except that a state with a trapped or a widely spread carrier kept one, and takes that change from a state without it. The results include those changes, while the structures and the relaxation that follows a capture are the first cell's. Any other charge takes the change of the nearest one that was repeated, or of that one's earlier structure where the larger cell chose another. Counting from the valence-band top, and with the structures that the larger cell chose, the first cell alone gave (+4/+2) at 0.60 eV; (+2/0) at 0.63 eV; (0/−2) at 0.91 eV. A still larger cell might move (+4/+2) by up to as much again, either way.", "The level (+4/+2) takes more than one electron at once (negative U), and there the charge +3 lies 0.26 eV higher. The level (+2/0) takes more than one electron at once (negative U), and there the charge +1 lies 0.31 eV higher. The level (0/−2) takes more than one electron at once (negative U), and there the charge −1 lies 0.16 eV higher.", "At a charge of −2, it has 4 Sb at 2.71 to 3.21 Å, where Se had 3 Sb at 2.68 to 3.23 Å. At a charge of 0, it has 1 Se at 2.58 Å and 2 Sb at 2.67 to 2.82 Å, where Se had 3 Sb at 2.68 to 3.23 Å (of which 1 Sb is now 4.09 Å away), and lies 0.8 Å off the site. At a charge of +2, it has 2 Se at 2.45 to 2.48 Å and 2 Sb at 2.64 to 2.73 Å, where Se had 3 Sb at 2.68 to 3.23 Å (of which 1 Sb is now 3.99 Å away), and lies 0.6 Å off the site, and one Se atom has moved 1.6 Å towards the defect's site. At a charge of +4, it has 3 Se at 2.51 to 2.58 Å, where Se had 3 Sb at 2.68 to 3.23 Å (of which 3 Sb are now 3.46 to 5.07 Å away), and lies 1.8 Å off the site.", "At a charge of +3 the defect can capture a hole from the valence-band top, which frees 0.75 eV. The atoms then move, by 4.2 amu^½ Å in mass-weighted distance, and give 0.41 eV to phonons, so the emission peaks at 0.34 eV. Of that relaxation, 0.13 eV is the correction for the cell's size, mostly for the ions' polarisation beyond it. The motion and its forces are only those within the cell. By the forces that set off that motion, the phonons' mean energy is 14 meV, and so the Huang–Rhys factor is 29. That makes the band 0.18 eV wide at half its height in the cold, and 0.35 eV at 300 K. The two states' parabolas cross 0.07 eV up, which is the classical barrier to capture without light. Any error in HSE06's gap passes into these energies. This capture is at the level (+4/+3), 0.75 eV above the valence-band top and 0.66 eV below the conduction-band bottom. That isn't among the levels above, since the state at a charge of +3 misses being stable by 0.26 eV where it comes nearest. In that state, with one unpaired electron and 66% of the atoms' spin on one Ge, two Sb and two Se, it has 3 Se at 2.54 to 2.66 Å, where Se had 3 Sb at 2.68 to 3.23 Å (of which 3 Sb are now 3.24 to 5.02 Å away), and lies 1.7 Å off the site. Stiff modes rule the phonons' mean energy, so the Huang–Rhys factor is a lower bound. By these energies so much of what the capture frees goes to phonons that it would hardly give light, so its peak and width are only for information. In our tests of an earlier version of this method in GaN, emission peaks were 0.15 to 0.9 eV too low, or 4 to 26% of its gap.", "With the Fermi level less than 0.26 eV above the valence-band top its energy is below zero, so it would form until it had pushed the Fermi level back.", "The chemical potentials rest on energies at 0 K in r²SCAN+rVV10, by our DFT code, of the elements, the host and any competing phases, each relaxed within its symmetry and searched for lower magnetic states in small cells. Those phases were picked from lists of known and predicted crystals by earlier calculations and learned potentials' estimates, so one may have been missed. Unmeasured cells that seem to be only the host with a little of the guest weren't counted."], "on HSE06": ["Our DFT code then relaxed the perfect cell and seven of the defect's structures in HSE06, on the same lattice but without dispersion forces. The perfect cell's atoms moved by up to 0.03 Å, which gained 0.14 eV, and the defect's structures were given the same moves beforehand. The valence-band top and the gap of 1.44 eV are HSE06's by our DFT code for the crystal's own cell, whose atoms were relaxed likewise, but on a k-mesh and with its symmetry kept. That widened the gap by 0.03 eV.", "At each structure's end our DFT code searched for a lower electronic state, with the net spin free. The atoms were held in that search, so it can miss a state that is lower only once they have moved. For the states that count it found none more than 0.03 eV lower.", "With r²SCAN+rVV10, VASP also relaxed the states that are stable or nearly so in a larger supercell, of 120 atoms whose images lie 16.7 Å apart, and corrected them likewise. That changed their energies by +0.23 eV at +4, +0.05 eV at +3, +0.01 eV at +2, −0.05 eV at +1, −0.07 eV at 0, 0.00 eV at −1 and +0.07 eV at −2. In that cell they and the perfect crystal were last relaxed with four k-points in place of one, which by itself changed their energies by up to 0.03 eV, except that a state with a trapped or a widely spread carrier kept one, and takes that change from a state without it. HSE06 wasn't run in that cell, and its energies at those charges are given the same changes. A still larger cell might move a level by up to as much again, either way. Any other charge takes the change of the nearest one that was repeated, or of that one's earlier structure where the larger cell chose another.", "As the Fermi level rises through the gap, the defect's charge goes from +4 to +2, then 0, then −2. (+4/+2) lies 0.54 eV above the valence-band top and 0.90 eV below the conduction-band bottom. It takes more than one electron at once (negative U), and there the charge +3 lies 0.36 eV higher. (+2/0) lies 0.66 eV above the valence-band top and 0.78 eV below the conduction-band bottom. It takes more than one electron at once (negative U), and there the charge +1 lies 0.19 eV higher. (0/−2) lies 1.04 eV above the valence-band top and 0.40 eV below the conduction-band bottom. It takes more than one electron at once (negative U), and there the charge −1 lies 0.25 eV higher.", "Counting from the valence-band top, the study from r²SCAN+rVV10's energies, in HSE06's gap of 1.41 eV on r²SCAN's structure, has (+4/+2) at 0.49 eV; (+2/0) at 0.59 eV; (0/−2) at 0.99 eV.", "At a charge of −2, it has 4 Sb at 2.71 to 3.23 Å, where Se had 2 Sb at 2.66 Å. At a charge of 0, it has 1 Se at 2.57 Å and 2 Sb at 2.67 to 2.82 Å, where Se had 2 Sb at 2.66 Å, and lies 0.7 Å off the site. At a charge of +2, it has 2 Se at 2.41 to 2.46 Å and 2 Sb at 2.64 to 2.73 Å, where Se had 2 Sb at 2.66 Å, and lies 0.6 Å off the site, and one Se atom has moved 1.6 Å towards the defect's site. At a charge of +4, it has 3 Se at 2.49 to 2.58 Å, where Se had 2 Sb at 2.66 Å (of which 2 Sb are now 3.48 Å away), and lies 1.8 Å off the site.", "The defect's own relaxation in HSE06 gained 0.05 eV at +4, 0.03 eV at +3, 0.06 eV at +2, 0.04 eV at +1, 0.03 eV at 0, 0.01 eV at −1 and 0.05 eV at −2.", "The following capture's numbers are only for information, and aren't settled, since one of its two states isn't counted as stable. At a charge of −2 the defect can capture a hole from the valence-band top, which frees 0.80 eV. The atoms then move, by 6.3 amu^½ Å in mass-weighted distance, and give 0.37 eV to phonons, so the emission peaks at 0.43 eV. Of that relaxation, 0.06 eV is the correction for the cell's size, mostly for the ions' polarisation beyond it. The motion and its forces are only those within the cell. By the forces that set off that motion, the phonons' mean energy is 13 meV, and so the Huang–Rhys factor is 29. That makes the band 0.16 eV wide at half its height in the cold, and 0.33 eV at 300 K. The two states' parabolas cross 0.13 eV up, which is the classical barrier to capture without light. Any error in HSE06's gap passes into these energies. This capture is at the level (−1/−2), 0.80 eV above the valence-band top and 0.65 eV below the conduction-band bottom. That isn't among the levels above, since the state at a charge of −1 misses being stable by 0.25 eV where it comes nearest. In that state, with one unpaired electron and 41% of the atoms' spin on one Ge, it has 3 Sb at 2.72 to 3.13 Å, where Se had 3 Sb at 2.66 to 3.28 Å."], "on DD-RSH-CAM": ["Our DFT code then relaxed the perfect cell and seven of the defect's structures in DD-RSH-CAM, on the same lattice but without dispersion forces. The perfect cell's atoms moved by up to 0.03 Å, which gained 0.07 eV, and the defect's structures were given the same moves beforehand. The valence-band top and the gap of 1.37 eV are DD-RSH-CAM's by our DFT code for the crystal's own cell, whose atoms were relaxed likewise, but on a k-mesh and with its symmetry kept. That widened the gap by 0.02 eV. DD-RSH-CAM's share of exact exchange falls from 100% at short range to 7% at long range, which is the inverse of the crystal's electronic permittivity, and is half way between at 0.4 Å.", "At each structure's end our DFT code searched for a lower electronic state, with the net spin free. The atoms were held in that search, so it can miss a state that is lower only once they have moved. For the states that count it found none more than 0.03 eV lower.", "With r²SCAN+rVV10, VASP also relaxed the states that are stable or nearly so in a larger supercell, of 120 atoms whose images lie 16.7 Å apart, and corrected them likewise. That changed their energies by +0.23 eV at +4, +0.05 eV at +3, +0.01 eV at +2, −0.05 eV at +1, −0.07 eV at 0, 0.00 eV at −1 and +0.07 eV at −2. In that cell they and the perfect crystal were last relaxed with four k-points in place of one, which by itself changed their energies by up to 0.03 eV, except that a state with a trapped or a widely spread carrier kept one, and takes that change from a state without it. DD-RSH-CAM wasn't run in that cell, and its energies at those charges are given the same changes. A still larger cell might move a level by up to as much again, either way. Any other charge takes the change of the nearest one that was repeated, or of that one's earlier structure where the larger cell chose another.", "As the Fermi level rises through the gap, the defect's charge goes from +4 to +2, then 0, then −2. (+4/+2) lies 0.50 eV above the valence-band top and 0.88 eV below the conduction-band bottom. It takes more than one electron at once (negative U), and there the charge +3 lies 0.29 eV higher. (+2/0) lies 0.62 eV above the valence-band top and 0.75 eV below the conduction-band bottom. It takes more than one electron at once (negative U), and there the charge +1 lies 0.17 eV higher. (0/−2) lies 1.00 eV above the valence-band top and 0.37 eV below the conduction-band bottom. It takes more than one electron at once (negative U), and there the charge −1 lies 0.22 eV higher.", "Counting from the valence-band top, the study from r²SCAN+rVV10's energies, in HSE06's gap of 1.4 eV, has (+4/+2) at 0.49 eV; (+2/0) at 0.59 eV; (0/−2) at 0.99 eV. That puts (+4/+2) 0.92 eV, (+2/0) 0.82 eV and (0/−2) 0.43 eV below HSE06's conduction-band bottom.", "At a charge of −2, it has 4 Sb at 2.72 to 3.22 Å, where Se had 2 Sb at 2.67 Å. At a charge of 0, it has 1 Se at 2.58 Å and 2 Sb at 2.69 to 2.83 Å, where Se had 2 Sb at 2.67 Å, and lies 0.7 Å off the site. At a charge of +2, it has 2 Se at 2.42 to 2.47 Å and 2 Sb at 2.65 to 2.74 Å, where Se had 2 Sb at 2.67 Å, and lies 0.6 Å off the site, and one Se atom has moved 1.6 Å towards the defect's site. At a charge of +4, it has 3 Se at 2.50 to 2.58 Å, where Se had 2 Sb at 2.67 Å (of which 2 Sb are now 3.48 Å away), and lies 1.8 Å off the site.", "The defect's own relaxation in DD-RSH-CAM gained 0.03 eV at +4, 0.02 eV at +3, 0.04 eV at +2, 0.03 eV at +1, 0.02 eV at 0, 0.01 eV at −1 and 0.03 eV at −2.", "The following capture's numbers are only for information, and aren't settled, since one of its two states isn't counted as stable. At a charge of −2 the defect can capture a hole from the valence-band top, which frees 0.78 eV. The atoms then move, by 5.9 amu^½ Å in mass-weighted distance, and give 0.33 eV to phonons, so the emission peaks at 0.45 eV. Of that relaxation, 0.06 eV is the correction for the cell's size, mostly for the ions' polarisation beyond it. The motion and its forces are only those within the cell. By the forces that set off that motion, the phonons' mean energy is 12 meV, and so the Huang–Rhys factor is 27. That makes the band 0.15 eV wide at half its height in the cold, and 0.31 eV at 300 K. The two states' parabolas cross 0.16 eV up, which is the classical barrier to capture without light. Any error in DD-RSH-CAM's gap passes into these energies. This capture is at the level (−1/−2), 0.78 eV above the valence-band top and 0.59 eV below the conduction-band bottom. That isn't among the levels above, since the state at a charge of −1 misses being stable by 0.22 eV where it comes nearest. In that state, with one unpaired electron and 39% of the atoms' spin on one Ge, it has 4 Sb at 2.73 to 3.32 Å and 1 Se at 3.32 Å, where Se had 3 Sb at 2.67 to 3.26 Å and 1 Se at 3.48 Å."]}, "run_times": ["HSE06 single point, with a search for lower states, in our DFT code, 2 runs (60 atoms): 223 to 450 s each on 8 vCPUs (AMD EPYC).", "HSE06 relaxation, with a search for lower states, in our DFT code, 8 runs (60 atoms): 258 to 1,220 s each on 8 vCPUs (AMD EPYC, Intel Xeon).", "HSE06 band edges of the host in our DFT code (20 atoms): 21 s on 16 vCPUs (AMD EPYC).", "HSE06 relaxation of the host's own cell in our DFT code (20 atoms): 90 s on 8 vCPUs (AMD EPYC).", "HSE06 band edges of the host in our DFT code (20 atoms): 42 s on 8 vCPUs (Intel Xeon).", "DD-RSH-CAM single point, with a search for lower states, in our DFT code, 2 runs (60 atoms): 271 to 653 s each on 8 vCPUs (AMD EPYC, Intel Xeon).", "DD-RSH-CAM relaxation, with a search for lower states, in our DFT code, 8 runs (60 atoms): 269 to 1,680 s each on 8 vCPUs (AMD EPYC, Intel Xeon).", "DD-RSH-CAM band edges of the host in our DFT code (20 atoms): 33 s on 16 vCPUs (AMD EPYC).", "DD-RSH-CAM relaxation of the host's own cell in our DFT code (20 atoms): 147 s on 8 vCPUs (AMD EPYC).", "DD-RSH-CAM band edges of the host in our DFT code (20 atoms): 92 s on 8 vCPUs (AMD EPYC).", "HSE06 single point of a reference in our DFT code, 2 runs (2 to 3 atoms): 16 to 17 s each on 8 vCPUs (AMD EPYC).", "r²SCAN+rVV10 single point, with a search for lower states, in our DFT code, 5 runs (60 atoms): 65 to 250 s each on 8 vCPUs (AMD EPYC, Intel Xeon).", "r²SCAN+rVV10 single point of a reference in our DFT code, 2 runs (2 to 3 atoms): 3 s each on 8 vCPUs (AMD EPYC).", "G₀W₀ of the host in our DFT code (20 atoms): 87 s on 16 vCPUs (Intel Xeon).", "G₀W₀ of a doped supercell in our DFT code, 2 runs (60 atoms): 145 to 151 s each on 16 vCPUs (Intel Xeon)."]}